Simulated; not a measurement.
{"formula": "KBrF6", "space_group": "R-3m", "property": "Seebeck coefficient against doping and temperature", "of": {"carriers": "electrons"}, "method": {"name": "Boltzmann equation at a constant relaxation time, on r²SCAN's bands with spin–orbit coupling", "program": "The DFT code and BoltzTraP2 26.3.1", "known_error": "In our only tests with gaps over 1 eV in r²SCAN, on three oxides and TiCoSb, whose gaps reach 2.2 eV, it fell short of all 14 measured coefficients, typically by a third."}, "notes": ["BoltzTraP2 interpolated the bands from 111 k-points that symmetry leaves distinct, and misses further points near the edges by about 1 meV.", "Each mass is that of one parabolic band with as many electrons and the same conductivity or Seebeck coefficient.", "The values without an axis are for grains of all orientations side by side.", "While one sign of carrier conducts, the coefficient depends on how the relaxation time changes with energy, and not on its length. The second set of values has scattering in proportion to the density of states, which in doped crystals missed measurements by more, nearly always falling short, and sometimes had the wrong sign.", "Doping only moves the Fermi level in the static crystal's bands, which is crude at 10²¹ per cm³. Phonon drag and polarons are left out, and whether the crystal can be so doped or so heated isn't calculated.", "The remaining notes are on the crystal's structure and ground state.", "The gap of a halide in r²SCAN is typically 25 to 35% too narrow, by our tests."], "caution": "Some of these results are doubtful; see the notes after them.", "values": {"net_doping_per_cm3": [1e+18, 1e+19, 1e+20, 1e+21], "seebeck_coefficient_microvolt_per_K": {"300 K": [-760, -561, -365, -178], "600 K": [-820, -622, -423, -224], "900 K": [-838, -640, -442, -241]}, "seebeck_coefficient_with_scattering_by_density_of_states_microvolt_per_K": {"300 K": [-685, -487, -292, -121], "600 K": [-789, -591, -394, -203], "900 K": [-831, -632, -434, -238]}, "seebeck_coefficient_by_axis_microvolt_per_K": {"a": {"300 K": [-763, -564, -368, -180], "600 K": [-821, -623, -424, -226], "900 K": [-839, -641, -442, -242]}, "c": {"300 K": [-757, -559, -362, -177], "600 K": [-819, -620, -422, -224], "900 K": [-838, -639, -441, -240]}}, "conductivity_over_relaxation_time_1e18_per_ohm_m_s": {"300 K": [0.0056, 0.056, 0.55, 5.0], "600 K": [0.0039, 0.039, 0.39, 3.6], "900 K": [0.003, 0.03, 0.29, 2.8]}, "conductivity_over_relaxation_time_by_axis_1e18_per_ohm_m_s": {"a": {"300 K": [0.0038, 0.038, 0.38, 3.5], "600 K": [0.0027, 0.027, 0.27, 2.5], "900 K": [0.0021, 0.021, 0.21, 2.0]}, "c": {"300 K": [0.0091, 0.091, 0.9, 8.1], "600 K": [0.0063, 0.062, 0.62, 5.8], "900 K": [0.0047, 0.047, 0.47, 4.5]}}, "fermi_level_above_the_conduction_band_bottom_eV": {"300 K": [-0.17, -0.1, -0.04, 0.02], "600 K": [-0.39, -0.27, -0.15, -0.03], "900 K": [-0.63, -0.45, -0.27, -0.09]}, "conductivity_mass_in_electron_masses": {"300 K": [5.0, 5.0, 5.1, 5.6], "600 K": [7.2, 7.2, 7.3, 7.7], "900 K": [9.5, 9.5, 9.6, 10]}, "seebeck_mass_in_electron_masses": {"300 K": [7.9, 7.9, 7.9, 7.9], "600 K": [6.3, 6.3, 6.2, 5.9], "900 K": [4.8, 4.8, 4.8, 4.5]}, "highest_power_factor_over_relaxation_time_1e10_W_per_m_K2_s": {"300 K": 16, "600 K": 18, "900 K": 16}, "doping_at_that_power_factor_per_cm3": {"300 K": 1e+21, "600 K": 1e+21, "900 K": 1e+21}, "seebeck_coefficient_at_that_power_factor_microvolt_per_K": {"300 K": -178, "600 K": -224, "900 K": -241}, "gap_of_these_bands_eV": 3.88}, "structure": {"cell": {"a": 7.581, "c": 7.284}, "sites": [["K", "3a", 0, 0, 0], ["Br", "3b", 0, 0, 0.5], ["F", "18h", 0.1149, 0.8851, 0.6538]], "relaxed_in": "r²SCAN", "starting_structure": "a calculated one from the Materials Cloud three-dimensional crystals database, as copied in the data set Massive Atomic Diversity"}, "ground_state": {"method": "r²SCAN", "program": "dft", "energy_above_hull_meV_per_atom": 0, "magnetic_order": "none"}, "notes_on_the_results": {"notes": ["The electrons are so heavy that they may hop rather than move in bands, which the calculation assumes.", "The bands have a gap of 3.88 eV, against a gap of 4.09 eV without spin–orbit coupling.", "Within 0.3 eV of their bottom, the conduction bands have minima at a point near k = (0.01, 0, 0.72) (2 valleys). Here k is in the reciprocal axes of the conventional cell. Valleys with a barrier of under 15 meV between them count as one.", "The highest power factor is sought among the dopings of 10¹⁷ to 10²¹ per cm³ that give the coefficient the carriers' own sign, and leave the Fermi level within 0.5 eV of the gap. At 300, 600 and 900 K it is still rising at one of those limits."]}, "run_times": {"this_property": ["r²SCAN+SOC single point with band energies, 2 runs (8 atoms, 100 k-points): 7 s (bands at 40 k-points) and 9 s (bands at 103 k-points) on 16 vCPUs (AMD EPYC).", "BoltzTraP2, band interpolation and Boltzmann transport (8 atoms, 4 bands, 111 irreducible k-points): 3 s on 4 vCPUs (AMD EPYC).", "BoltzTraP2, band interpolation and search for valleys (8 atoms, 4 bands, 111 irreducible k-points): 2 s on 4 vCPUs (AMD EPYC).", "Together these used 4.6 vCPU-minutes."]}}